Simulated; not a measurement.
{"material": "amorphous SiO₂/largely crystalline HfO₂ with an oxide layer of Tb, at 10.9×10¹⁴ cations/cm²", "family": "thinner and thicker dipole layers between amorphous silica and largely crystalline hafnia", "design": {"dopant": "Tb", "codopant": null, "share": 50, "cations": 12}, "added_cations_1e14_per_cm2": {"Tb": 10.88}, "method": "Learned potentials made this structure. NEP89 quenched the two films, and PET-MAD relaxed them, and then, with every mass set to 25 u, melted the middle of the stack at 5000 K, held it at 3200 K for 4.5 ps, cooled it to 1400 K in 9 ps and then to 100 K, and relaxed it. r²SCAN in our DFT code at 500 eV (PAW, Γ point, dipole correction) then relaxed it for up to 12 steps, towards 0.12 eV/Å. Atoms tagged 0 stayed where the potentials put them, and those tagged 2 moved as one body. The undoped stacks' and crystalline oxides' values were calculated beforehand in our DFT code, with the same PAW files. A threshold shift is the vacuum step of a blank, which is the same stack with a layer of HfO₂, less this stack's. The learned potential is poor for open 4f shells, so it melted Y in place of Tb, and only the DFT relaxation tells the two apart. There Tb is trivalent, with its 4f electrons held in the core, so their levels are left out of the gap. The blank's layer has as many cations as this one. What HSE06 adds to the blank is taken from a blank with eight. No cell was tested for whether bonds still join the silica to the hafnia.", "check_against_measurements": "At this dose the method failed its check. With La, Al and Y, mean shifts from the blank were 0.37 V off, where predicting no shift gives 0.29, though the three came out in the measured order. From the stack with no layer, which wasn't the check's zero, they were 0.20 V off. The measured values were interpolated or scaled from other doses, and the other elements and quantities are unchecked at this one. No measured shift was compared for Tb.", "limits": "There is no silicon channel, gate metal or fixed charge, and the layer was put at the interface by hand. The potentials have no explicit long-range electrostatics. PET-MAD's energies favour large dipoles more than r²SCAN's do, so it probably exaggerates differences between layers. The slab's free faces can set its gap. The melt's height is fixed by an assumed volume for each oxide, which the added thickness mostly repeats.", "note": "This is one small glass. Its step scatters from glass to glass by 0.6 to 1.2 V, depending on the layer, so only the mean of many is a prediction. A state's shares are as our DFT code divides it among the atoms, and another division would give other shares.", "caution": "Some of these results are doubtful; see the notes after them.", "zero_of_the_shifts": "The blank only adds HfO₂ to HfO₂, which should shift nothing, yet its vacuum step lies 0.41 ± 0.05 V from that of the stack with no layer, for an unknown cause. So the zero of these shifts is unsure by about that much, and those from the blank were mostly more negative than the measured ones.", "threshold_shift_of_all_cells_V": {"mean": -0.633, "standard_error": 0.089, "cells": 128, "mean_from_the_stack_with_no_layer": -0.223}, "r2SCAN": {"vacuum_step_hafnia_less_silica_eV": -2.754, "slab_gap_eV": 3.125, "highest_filled_state_shares": {"Si": 0.03, "O": 0.95, "Hf": 0.0, "Tb": 0.02}, "lowest_empty_state_shares": {"Si": 0.0, "O": 0.4, "Hf": 0.59, "Tb": 0.0}, "threshold_shift_V": 0.526, "largest_force_left_eV_per_angstrom": 0.242, "dopants": {"Tb": {"effective_coordination_number": 5.1, "oxygen_bond_angstrom": 2.263, "share_of_its_oxygens_on_Si": 0.68, "share_of_its_oxygens_on_Hf": 0.3}}, "Si_O_Si_bridges": 36, "oxygens_on_one_Si": 25, "O_O_bonds": 0}, "structure_from_the_learned_potentials": {"cell_angstrom": [10.5, 10.5, 31.0], "elements": "Si O O O O O O Si O Si O O Si O Si Si O O O O O O O Si O Si Si Si O Si O O Si O Si O O O Si Si O O O O O O Si Si O O O O O O Si Si O O O O O Si Si O O O O Si O Si O Si O Hf Hf O Hf Hf Hf O O Hf Hf O O Hf Hf O Hf O O O O O O O Hf O Hf Hf O O O Hf O O O O O O Hf O O Hf O O O Hf O O O Hf O O O Hf O Hf O O O O O O O Hf Hf O Hf Hf O O O O O Tb Tb Tb O O Tb Tb O O O Tb O O O Tb Tb Tb O O O O Tb O O Tb O O Tb O", "tags": "000101010101000101100110101010011100000101101001111000110010110010111110122221212221221211212122211112212211221111111222222112211121212112212111111111111111111111111111111111", "positions_angstrom": [[4.192, 7.309, 6.457], [10.113, 2.678, 7.133], [5.676, 0.878, 5.335], [4.705, 9.189, 13.156], [7.445, 2.252, 6.841], [0.859, 7.43, 10.911], [2.158, 2.069, 6.612], [4.776, 8.325, 14.59], [2.629, 6.923, 6.23], [1.104, 0.234, 15.669], [1.363, 6.406, 8.558], [3.338, 7.273, 11.952], [7.486, 5.762, 8.792], [6.693, 7.176, 8.678], [5.198, 10.013, 6.154], [4.997, 5.382, 14.9], [8.448, 8.192, 6.591], [7.648, 5.245, 10.343], [7.022, 7.759, 17.654], [10.499, 6.681, 6.19], [5.989, 3.708, 5.467], [2.68, 9.867, 11.672], [10.275, 5.083, 10.437], [3.377, 1.341, 7.407], [10.481, 9.832, 12.007], [1.363, 6.176, 6.93], [0.428, 4.959, 15.336], [5.959, 2.256, 6.218], [8.094, 1.155, 12.77], [1.162, 3.162, 7.293], [6.44, 9.789, 7.176], [8.324, 2.728, 17.883], [1.039, 6.073, 10.11], [0.851, 1.166, 10.532], [8.837, 1.728, 7.438], [5.156, 6.067, 6.098], [8.263, 9.516, 8.994], [6.666, 4.734, 7.838], [5.213, 7.354, 9.295], [8.132, 3.583, 16.502], [4.788, 8.552, 5.551], [4.62, 6.787, 14.102], [4.806, 6.018, 10.115], [4.737, 2.256, 7.318], [7.715, 2.509, 15.312], [1.644, 3.34, 8.849], [6.424, 5.077, 6.244], [6.844, 9.106, 16.755], [1.488, 4.946, 16.572], [4.337, 4.69, 12.296], [10.388, 1.32, 15.609], [8.926, 6.031, 8.108], [8.643, 1.626, 9.046], [3.774, 10.405, 6.824], [3.916, 8.778, 11.732], [8.979, 5.279, 11.396], [4.245, 7.67, 8.055], [7.83, 5.786, 5.743], [4.924, 8.599, 10.43], [1.404, 4.589, 6.607], [8.68, 3.973, 12.34], [1.3, 0.276, 11.887], [8.938, 6.659, 6.598], [8.978, 0.225, 6.826], [0.768, 9.367, 14.804], [2.813, 1.052, 8.905], [2.316, 5.26, 10.735], [2.082, 2.126, 9.88], [2.955, 2.557, 11.123], [3.709, 5.798, 11.311], [6.287, 8.834, 15.146], [8.029, 9.513, 7.383], [6.111, 9.606, 20.124], [9.582, 1.459, 25.238], [4.334, 9.292, 24.137], [0.835, 7.853, 25.662], [6.083, 1.457, 25.239], [0.666, 3.084, 20.078], [9.582, 6.708, 25.237], [7.768, 4.282, 21.933], [2.584, 8.176, 23.845], [7.832, 9.295, 24.14], [2.583, 6.705, 25.234], [4.48, 4.268, 21.902], [0.83, 5.412, 25.604], [0.833, 4.042, 24.136], [9.642, 5.762, 21.469], [7.828, 5.415, 25.61], [2.584, 0.288, 21.568], [0.775, 9.559, 21.936], [7.834, 2.607, 25.664], [9.394, 9.725, 19.773], [6.083, 2.928, 23.849], [4.333, 9.574, 22.034], [7.834, 7.856, 25.665], [4.332, 7.853, 25.663], [7.831, 4.045, 24.138], [4.033, 7.823, 18.433], [7.83, 8.286, 20.366], [6.002, 0.599, 21.49], [4.222, 4.655, 18.248], [2.583, 2.925, 23.843], [4.331, 2.604, 25.663], [5.995, 5.89, 18.081], [7.828, 0.166, 25.613], [9.571, 0.206, 23.653], [0.938, 2.457, 18.232], [3.809, 4.262, 15.099], [0.835, 2.604, 25.662], [2.578, 0.201, 23.652], [2.584, 5.358, 21.587], [1.106, 6.667, 21.18], [4.108, 6.752, 21.418], [4.49, 3.146, 19.757], [5.215, 2.129, 13.363], [6.354, 4.824, 14.286], [6.168, 7.02, 19.965], [0.833, 9.292, 24.136], [9.582, 8.18, 23.849], [6.078, 0.205, 23.653], [0.83, 0.163, 25.606], [4.333, 4.043, 24.136], [2.579, 5.451, 23.651], [6.18, 1.948, 19.918], [2.788, 9.632, 19.879], [6.083, 6.705, 25.238], [6.077, 5.454, 23.651], [6.122, 5.626, 21.546], [1.014, 1.538, 21.351], [7.826, 6.835, 21.844], [4.333, 0.162, 25.608], [7.823, 1.574, 21.757], [6.084, 8.178, 23.849], [4.122, 1.569, 21.285], [9.57, 5.455, 23.652], [7.869, 3.029, 20.224], [9.57, 0.388, 21.503], [9.582, 2.929, 23.849], [2.583, 1.456, 25.236], [4.491, 8.351, 20.282], [4.332, 5.411, 25.607], [0.875, 10.093, 17.226], [6.294, 4.487, 19.789], [0.763, 4.297, 22.03], [2.57, 0.994, 15.844], [2.913, 6.678, 16.964], [9.711, 2.487, 13.821], [9.659, 0.98, 17.823], [2.528, 3.943, 20.125], [9.515, 4.191, 15.772], [0.749, 8.35, 19.818], [6.63, 0.846, 14.269], [3.656, 8.621, 15.74], [5.762, 10.225, 17.189], [0.176, 6.541, 14.951], [3.638, 10.214, 17.532], [1.343, 1.341, 13.122], [3.814, 1.863, 18.372], [7.955, 9.523, 21.985], [10.198, 8.23, 16.402], [2.707, 3.116, 16.956], [0.213, 7.797, 12.834], [9.392, 7.116, 19.919], [5.059, 6.162, 16.354], [1.087, 7.506, 17.842], [8.38, 9.708, 16.623], [6.398, 3.759, 12.506], [9.56, 4.364, 20.022], [9.032, 6.619, 12.275], [8.909, 0.259, 10.533], [0.963, 4.002, 14.121], [7.271, 4.839, 17.044], [3.062, 2.952, 13.213], [9.487, 1.777, 19.953]]}, "structure_after_r2SCAN": {"cell_angstrom": [10.5, 10.5, 31.0], "elements": "Si O O O O O O Si O Si O O Si O Si Si O O O O O O O Si O Si Si Si O Si O O Si O Si O O O Si Si O O O O O O Si Si O O O O O O Si Si O O O O O Si Si O O O O Si O Si O Si O Hf Hf O Hf Hf Hf O O Hf Hf O O Hf Hf O Hf O O O O O O O Hf O Hf Hf O O O Hf O O O O O O Hf O O Hf O O O Hf O O O Hf O O O Hf O Hf O O O O O O O Hf Hf O Hf Hf O O O O O Tb Tb Tb O O Tb Tb O O O Tb O O O Tb Tb Tb O O O O Tb O O Tb O O Tb O", "tags": "000101010101000101100110101010011100000101101001111000110010110010111110122221212221221211212122211112212211221111111222222112211121212112212111111111111111111111111111111111", "positions_angstrom": [[4.192, 7.309, 6.457], [10.113, 2.678, 7.133], [5.676, 0.878, 5.335], [4.941, 9.213, 12.977], [7.445, 2.252, 6.841], [1.003, 7.472, 10.799], [2.158, 2.069, 6.612], [5.271, 8.222, 14.273], [2.629, 6.923, 6.23], [1.518, 0.332, 14.956], [1.363, 6.406, 8.558], [3.446, 7.226, 11.985], [7.486, 5.762, 8.792], [6.693, 7.176, 8.678], [5.198, 10.013, 6.154], [5.443, 5.326, 14.485], [8.448, 8.192, 6.591], [7.664, 5.2, 10.322], [7.444, 7.732, 17.364], [10.499, 6.681, 6.19], [5.989, 3.708, 5.467], [2.753, 9.78, 11.582], [10.329, 5.12, 10.386], [3.377, 1.341, 7.407], [10.524, 9.802, 11.925], [1.363, 6.176, 6.93], [0.752, 4.842, 15.108], [5.959, 2.256, 6.218], [8.097, 1.222, 12.547], [1.162, 3.162, 7.293], [6.44, 9.789, 7.176], [8.784, 2.62, 17.609], [1.124, 6.057, 10.094], [0.919, 1.212, 10.62], [8.837, 1.728, 7.438], [5.156, 6.067, 6.098], [8.263, 9.516, 8.994], [6.666, 4.734, 7.838], [5.213, 7.354, 9.295], [8.489, 3.467, 16.247], [4.788, 8.552, 5.551], [5.313, 6.74, 13.637], [4.826, 5.999, 10.072], [4.737, 2.256, 7.318], [8.02, 2.362, 15.131], [1.644, 3.34, 8.849], [6.424, 5.077, 6.244], [7.283, 9.04, 16.407], [1.774, 4.801, 16.363], [4.488, 4.604, 12.199], [10.688, 1.26, 15.252], [8.926, 6.031, 8.108], [8.643, 1.626, 9.046], [3.774, 10.405, 6.824], [4.008, 8.732, 11.684], [9.025, 5.286, 11.325], [4.245, 7.67, 8.055], [7.83, 5.786, 5.743], [4.967, 8.594, 10.374], [1.404, 4.589, 6.607], [8.821, 3.931, 12.196], [1.39, 0.156, 11.829], [8.938, 6.659, 6.598], [8.978, 0.225, 6.826], [1.181, 9.292, 14.356], [2.813, 1.052, 8.905], [2.37, 5.236, 10.765], [2.122, 2.143, 9.874], [3.057, 2.534, 11.079], [3.795, 5.746, 11.303], [6.776, 8.744, 14.782], [8.029, 9.513, 7.383], [6.672, 9.399, 19.648], [10.165, 1.22, 24.756], [4.918, 9.053, 23.655], [1.419, 7.614, 25.18], [6.666, 1.218, 24.757], [1.209, 2.888, 19.668], [10.165, 6.469, 24.755], [8.332, 4.063, 21.486], [3.167, 7.937, 23.363], [8.415, 9.056, 23.659], [3.167, 6.466, 24.752], [5.027, 4.042, 21.454], [1.413, 5.174, 25.122], [1.416, 3.803, 23.654], [10.202, 5.555, 20.996], [8.411, 5.176, 25.129], [3.171, 0.058, 21.089], [1.374, 9.329, 21.47], [8.418, 2.368, 25.182], [10.002, 9.528, 19.275], [6.667, 2.689, 23.367], [4.896, 9.333, 21.559], [8.418, 7.617, 25.183], [4.916, 7.614, 25.181], [8.415, 3.806, 23.657], [4.562, 7.212, 18.124], [8.406, 8.07, 19.834], [6.565, 0.369, 21.009], [4.752, 4.38, 17.759], [3.167, 2.686, 23.362], [4.914, 2.365, 25.181], [6.345, 5.79, 17.715], [8.412, -0.073, 25.131], [10.154, -0.033, 23.172], [1.434, 2.285, 17.823], [4.057, 4.486, 14.848], [1.419, 2.365, 25.18], [3.162, -0.038, 23.17], [3.169, 5.145, 21.116], [1.656, 6.44, 20.768], [4.681, 6.542, 20.998], [5.036, 2.921, 19.304], [5.366, 2.027, 13.216], [6.672, 4.507, 13.938], [6.733, 6.829, 19.579], [1.417, 9.053, 23.654], [10.165, 7.941, 23.367], [6.662, -0.034, 23.171], [1.413, -0.076, 25.124], [4.916, 3.804, 23.654], [3.163, 5.212, 23.17], [6.723, 1.734, 19.468], [3.393, 9.422, 19.356], [6.667, 6.466, 24.756], [6.66, 5.215, 23.169], [6.689, 5.415, 21.1], [1.605, 1.293, 20.869], [8.42, 6.616, 21.35], [4.917, -0.077, 25.127], [8.372, 1.329, 21.297], [6.668, 7.939, 23.368], [4.684, 1.348, 20.848], [10.154, 5.216, 23.17], [8.4, 2.83, 19.774], [10.133, 0.163, 21.028], [10.166, 2.69, 23.367], [3.167, 1.217, 24.754], [5.062, 8.119, 19.803], [4.916, 5.172, 25.126], [1.462, 10.121, 16.628], [6.789, 4.29, 19.373], [1.348, 4.063, 21.565], [2.998, 1.115, 15.309], [3.381, 6.442, 16.432], [9.819, 2.489, 13.599], [10.175, 0.841, 17.394], [3.083, 3.748, 19.647], [9.824, 4.076, 15.465], [1.343, 8.129, 19.417], [6.75, 0.78, 14.169], [4.119, 8.425, 15.409], [6.141, 10.163, 16.704], [0.561, 6.43, 14.72], [3.877, 10.136, 17.022], [1.559, 1.071, 13.189], [4.264, 1.653, 17.973], [8.554, 9.278, 21.488], [10.745, 8.254, 16.061], [3.166, 3.041, 16.628], [0.312, 7.732, 12.702], [9.978, 6.9, 19.42], [5.609, 6.138, 15.913], [1.75, 7.549, 17.386], [8.825, 9.625, 16.296], [6.575, 3.504, 12.098], [10.113, 4.167, 19.581], [9.051, 6.62, 12.2], [8.936, 0.237, 10.526], [1.251, 3.885, 13.884], [7.663, 4.733, 16.732], [3.292, 2.856, 13.158], [10.044, 1.598, 19.56]]}, "notes_on_the_results": {"known_limit": "Where our DFT code holds a lanthanide's 4f shell in the core, it uses pslibrary's PAW files with an added f projector. That projector was set by agreement with VASP, so a repeat in VASP isn't wholly independent. "}, "run_times": ["melt and quench of 2 cells with the learned potential PET-MAD, 64 runs (174 atoms): 2,714 to 5,619 s each on 4 vCPUs (AMD EPYC, Intel Xeon).", "r²SCAN relaxation in our DFT code, 128 runs (174 atoms): 144 to 793 s each on 16 vCPUs (AMD EPYC, Intel Xeon).", "HSE06 single point in our DFT code, 4 runs (174 atoms): 538 to 1,112 s each on 16 vCPUs (AMD EPYC, Intel Xeon)."]}